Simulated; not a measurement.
{"formula": "In2Ga3Bi", "space_group": "C2/m", "property": "electric field gradients and quadrupole couplings", "method": {"name": "r²SCAN", "program": "dft", "known_error": "In our tests on 74 crystals, 83 quadrupole couplings of various elements lay typically 10% from the measured ones, and within 25% four times in five, though small ones can be far off."}, "notes": ["The gradients are for atoms at rest. Vzz is the tensor's principal value of largest size. A coupling is the size of eQVzz/h, for the isotope's tabulated quadrupole moment Q (Stone, IAEA, INDC(NDS)-0833, 2021, and for Bi arXiv:2503.19488). A site's number counts its element's sites in the structure's order. The gradients are calculated with harder PAW data than usual, which can change the gradients at elements other than Bi by about a tenth.", "Spin–orbit coupling is left out, which can move the gradients at and beside In and Bi. In our tests it moved some heavy elements' by next to nothing, and Bi's in Bi₂Se₃ by over half."], "caution": "The crystal's structure or ground state is in some doubt; see the notes after the results.", "values": {"sites": {"In1": {"Vzz_1e21_V_per_m2": -11.3, "asymmetry": 0.04, "isotope": "115In", "quadrupole_coupling_size_MHz": 212, "highest_NQR_line_MHz": 35.3}, "In2": {"Vzz_1e21_V_per_m2": -5.18, "asymmetry": 0.11, "isotope": "115In", "quadrupole_coupling_size_MHz": 96.7, "highest_NQR_line_MHz": 16.1}, "Ga1": {"Vzz_1e21_V_per_m2": 7.77, "asymmetry": 0.38, "isotope": "69Ga", "quadrupole_coupling_size_MHz": 32.1, "highest_NQR_line_MHz": 16.5}, "Ga2": {"Vzz_1e21_V_per_m2": -6.32, "asymmetry": 0.47, "isotope": "69Ga", "quadrupole_coupling_size_MHz": 26.1, "highest_NQR_line_MHz": 13.5}, "Ga3": {"Vzz_1e21_V_per_m2": 5.39, "asymmetry": 0.37, "isotope": "69Ga", "quadrupole_coupling_size_MHz": 22.3, "highest_NQR_line_MHz": 11.4}, "Bi": {"Vzz_1e21_V_per_m2": 17.2, "asymmetry": 0.11, "Vzz_axis": "at 47° to its shortest bond (to Ga)", "isotope": "209Bi", "quadrupole_coupling_size_MHz": 175, "highest_NQR_line_MHz": 29.2}}}, "structure": {"cell": {"a": 15.95, "b": 4.351, "c": 10.696, "beta": 124.11}, "sites": [["In", "4i", 0.0227, 0, 0.3769], ["In", "4i", 0.3376, 0, 0.6725], ["Ga", "4i", 0.1245, 0, -0.0625], ["Ga", "4i", 0.2606, 0, 0.8854], ["Ga", "4i", 0.4627, 0, 0.0763], ["Bi", "4i", 0.3129, 0, 0.3545]], "relaxed_in": "r²SCAN", "starting_structure": "a calculated one from the Alexandria database"}, "ground_state": {"method": "r²SCAN", "program": "dft", "energy_above_hull_meV_per_atom": 112, "magnetic_order": "none"}, "notes_on_the_results": {"notes": ["By Löwdin's projections, Bi's p orbital along the axis of Vzz holds 0.98 electrons, and the two across it 1.05 each on average. These counts move charge from anions to cations, so they compare only between sites with like neighbours, and to about 0.03 electron. In our tests an imbalance of under 0.2 electron followed the gradient poorly.", "At In1, In2, Ga1, Ga2 and Ga3, a coarser mesh of k-points may change the gradient by up to a quarter, or by 0.04 × 10²¹ V/m² where it is small.", "The remaining notes are on the crystal's structure and ground state.", "The crystal's relaxation moved far from the starting structure."]}, "run_times": {"this_property": ["r²SCAN single point with electric field gradients, 2 runs (12 atoms, 800 eV cutoff): 33 s (300 k-points) and 58 s (675 k-points) on 16 vCPUs (AMD EPYC).", "r²SCAN single point (12 atoms, 300 k-points): 18 s on 16 vCPUs (AMD EPYC).", "Together these used 29 vCPU-minutes."]}}